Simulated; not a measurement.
{"formula": "Al2O3", "space_group": "Pbca", "property": "Bader charges", "method": {"name": "r²SCAN, with Bader's analysis of the density", "program": "our DFT code", "known_error": "In our tests on over 100 crystals, our DFT code's and VASP's mean charges of an element differed by 0.01 e in the median, and by about 0.3 e at most, in perchlorates, where our DFT code's match a calculation with all the electrons."}, "notes": ["A Bader charge is not an oxidation state: in a salt it's usually smaller, and in an alloy it also counts how the atoms share the space.", "Our own script averages the atoms' charges, and gives any maximum of the density on a bond between two like atoms of a non-metal or metalloid to those atoms.", "The remaining notes are on the crystal's structure and ground state.", "The gap in r²SCAN is typically 20 to 30% too narrow, by our tests."], "structure": {"cell": {"a": 4.782, "b": 5.042, "c": 13.955}, "sites": [["Al", "8c", 0.0003, 0.1834, 0.0731], ["Al", "8c", 0.0024, 0.2455, 0.3216], ["O", "8c", 0.1433, 0.1165, 0.2033], ["O", "8c", 0.1532, 0.6649, 0.5498], ["O", "8c", 0.1976, 0.5385, 0.8766]], "relaxed_in": "r²SCAN", "starting_structure": "a calculated one from the Materials Project"}, "values": {"mean_charges_e": {"Al": 2.59, "O": -1.73}, "mean_basin_volumes_Å3": {"Al": 3.2, "O": 11.9}}, "ground_state": {"method": "r²SCAN", "program": "our DFT code", "energy_above_hull_meV_per_atom": 52, "magnetic_order": "none"}, "notes_on_the_results": {"notes": ["The remaining notes are on the crystal's structure and ground state.", "The crystal lies 52 meV per atom above another structure of this formula, a measured one (COD 2300448) in space group R-3c."]}, "run_times": {"this_property": ["Our DFT code, r²SCAN single point with Bader charges (40 atoms, 120 k-points): 14 s on 16 vCPUs (AMD EPYC)."]}}